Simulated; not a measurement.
{"material": "amorphous Ge₂₆Te₃₉Se₃₅", "nominal_atomic_percent": {"Ge": 26.0, "Se": 35.0, "Te": 39.0}, "how_its_cells_were_made": "A learned potential (a NEP) cooled 6 melts of about 100 atoms (starting temperature 1200 K) at 0.7 K/ps, under 0.3 GPa, and another, PET-MAD, annealed them. VASP, in r²SCAN+rVV10 without spin, then relaxed each glass's atoms and volume at 0 K. The melts were cooled under a load, which was chosen to bring six trial glasses near their measured densities. So fast a quench leaves more disorder than a real glass has, and the composition may really crystallise or unmix.", "cell": "Number 2 of 6. One cell's values scatter about the glass's.", "atoms_in_the_cell": {"Ge": 26, "Se": 35, "Te": 39}, "structure": {"method": "A learned potential's quench, last relaxed in r²SCAN+rVV10 by our DFT code.", "cubic_cell_side_angstrom": 14.847, "positions_angstrom": {"Ge": [[13.76, 9.97, 4.06], [1.99, 5.39, 14.03], [1.7, 5.8, 10.13], [5.19, 12.94, 8.13], [4.53, 0.59, 12.03], [8.56, 4.39, 0.24], [7.42, 1.99, 2.93], [6.03, 12.14, 11.56], [1.92, 1.66, 3.97], [10.84, 7.81, 11.1], [4.15, 11.28, 4.73], [2.89, 2.62, 13.37], [13.52, 7.07, 8.86], [1.54, 4.98, 2.93], [13.34, 2.55, 4.19], [6.99, 0.6, 9.54], [4.17, 10.76, 14.09], [5.39, 0.03, 4.78], [11.02, 11.67, 5.93], [14.6, 7.2, 5.16], [6.01, 7.91, 5.33], [11.22, 7.76, 0.44], [9.67, 8.56, 7.07], [4.6, 8.97, 2.28], [13.74, 11.62, 13.31], [1.33, 10.68, 1.55]], "Se": [[12.21, 8.98, 9.46], [0.8, 0.7, 2.11], [1.85, 6.08, 5.01], [9.42, 11.01, 7.51], [6.66, 3.75, 1.51], [6.47, 5.96, 6.62], [1.2, 6.78, 12.26], [2.73, 1.86, 11.13], [12.14, 7.4, 13.02], [4.08, 0.83, 14.36], [1.92, 6.62, 1.2], [6.16, 12.85, 5.8], [4.57, 8.55, 14.81], [4.17, 4.61, 13.53], [5.83, 10.83, 2.88], [4.02, 13.33, 11.18], [11.4, 9.88, 4.4], [14.75, 11.9, 3.04], [0.41, 2.47, 5.62], [2.82, 12.25, 0.55], [3.03, 14.81, 5.19], [8.11, 8.97, 4.96], [4.5, 9.36, 6.37], [13.8, 7.84, 3.0], [4.96, 0.54, 8.31], [0.11, 9.42, 6.05], [6.6, 1.68, 11.65], [5.26, 6.94, 3.29], [6.24, 11.96, 13.93], [0.84, 3.33, 14.27], [3.2, 10.23, 11.95], [2.4, 9.3, 3.15], [0.96, 7.75, 8.91], [3.3, 3.35, 3.01], [5.25, 9.98, 10.82]], "Te": [[11.14, 11.53, 13.43], [11.39, 14.19, 9.36], [12.73, 6.09, 6.55], [12.1, 2.88, 14.06], [10.42, 13.91, 4.65], [13.91, 4.39, 2.43], [6.2, 14.58, 2.34], [7.79, 7.73, 9.02], [2.66, 11.99, 7.83], [13.34, 0.15, 3.14], [11.09, 10.84, 1.27], [10.67, 5.2, 1.51], [8.06, 13.07, 10.22], [14.14, 11.46, 10.73], [0.63, 13.93, 10.92], [9.25, 14.8, 0.38], [3.12, 3.57, 7.68], [13.2, 0.84, 12.49], [8.66, 8.44, 0.27], [4.17, 5.27, 9.52], [14.66, 13.98, 14.14], [13.02, 5.1, 10.54], [8.61, 2.02, 8.09], [13.41, 12.14, 6.92], [12.58, 14.78, 6.93], [8.89, 5.26, 5.74], [1.33, 14.33, 8.26], [9.06, 6.92, 3.42], [11.08, 2.87, 5.35], [9.98, 1.62, 2.55], [9.13, 12.54, 2.42], [10.59, 1.86, 10.02], [10.23, 5.66, 9.67], [14.79, 9.5, 14.54], [0.42, 3.79, 8.99], [7.75, 6.31, 13.56], [9.42, 2.41, 13.48], [8.68, 9.2, 11.25], [6.48, 2.31, 5.38]]}}, "density": {"method": "The volume that VASP's r²SCAN+rVV10 gave after the learned potential's quench.", "known_error": "It was about 4% under the measured density in 32 chalcogenide glasses and films.", "g_per_cm3": 4.89}, "thermal_conductivity": {"method": "Calculated by the harmonic theory of Allen and Feldman, in r²SCAN+rVV10 without spin, by our plane-wave PAW DFT code. That relaxed the cell's atoms again at its volume, to 0.003 eV/Å, and found its force constants by perturbation theory, at 300 eV and Γ. They were interpolated to 4×4×4 wavevectors. The long-ranged forces of the Born charges are left out in this cell, where the filled and empty levels at that k-point, which may be a defect's, lie within 0.5 eV, and the levels there are smeared by 0.05 eV. A mode's diffusivity sums its couplings to the others by the heat flux, and we gave that sum's delta function a Gaussian's standard deviation of 0.33 meV, which is four spacings of the lower half of the modes. The modes have Bose–Einstein statistics, and the structure is frozen at every temperature. Anharmonicity, the long free paths of sound waves, any electrons' heat and a film's interfaces are left out.", "known_error": "It usually reads low, and it failed its check on changes. For about 35 chalcogenide glasses and films at room temperature, it gave a median of about 0.75 of the measured value, and 0.6 to 1.15 for eight in ten. Most bulk selenides read about 0.7, as did Ge₂Sb₂Te₅, the best-measured film, while one laboratory's films and two Te-rich glasses mostly read high. It followed the changes among bulk Ge–Ga–Se glasses, but among like tellurides it did worse than assuming none. Other temperatures are unchecked, and many such glasses soften or crystallise below 600 K.", "cautions": ["Some of these results are doubtful; see the notes after them."], "at_300_k_w_per_m_k": 0.124, "along_x_y_and_z_at_300_k_w_per_m_k": [0.125, 0.117, 0.131], "by_temperature_w_per_m_k": {"100 K": 0.116, "150 K": 0.121, "200 K": 0.123, "250 K": 0.124, "300 K": 0.124, "400 K": 0.125, "500 K": 0.125, "600 K": 0.125}, "notes_on_the_results": {"cautions": ["In this cell, some interpolated modes away from Γ are imaginary, and are left out."]}}, "run_times": ["r²SCAN+rVV10 relaxation, perturbation theory and Allen–Feldman sums in our DFT code (100 atoms): 2,357 s on 16 vCPUs (AMD EPYC)."]}